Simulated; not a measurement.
{"formula": "C22H24N4NiO8", "space_group": "P-1", "property": "band gap", "method": {"name": "HSE06, without phonons or spin–orbit coupling", "program": "dft", "known_error": "In our tests on 44 magnetic insulators of 3d metals, HSE06 missed the measured gap, mostly an edge of absorption, by 0.7 eV on average, and was usually too wide."}, "notes": ["Excitations within a partly filled d shell can absorb light far below this gap.", "The remaining notes are on the crystal's structure and ground state.", "r²SCAN+rVV10 can choose the wrong magnetic order, or give one to a crystal that really has none."], "caution": "The crystal's structure or ground state is in some doubt; see the notes after the results.", "structure": {"cell": {"a": 7.281, "b": 8.832, "c": 9.171, "alpha": 78.99, "beta": 80, "gamma": 69.93}, "sites": [["N", "2i", 0.1453, 0.9513, 0.7916], ["N", "2i", 0.2946, 0.7902, 0.6168], ["H", "2i", 0.0438, 0.297, 0.7051], ["H", "2i", 0.0495, 0.5988, 0.0398], ["H", "2i", 0.1147, 0.4118, 0.44], ["H", "2i", 0.2305, 0.6936, 0.8441], ["H", "2i", 0.2154, 0.7088, 0.1018], ["H", "2i", 0.2352, 0.4378, 0.0428], ["H", "2i", 0.2717, 0.2355, 0.2478], ["H", "2i", 0.2797, 0.7284, 0.3464], ["H", "2i", 0.3692, 0.8007, 0.0687], ["H", "2i", 0.3711, 0.9352, 0.3101], ["H", "2i", 0.3866, 0.0507, 0.9081], ["H", "2i", 0.4596, 0.4744, 0.2444], ["Ni", "1a", 0, 0, 0], ["C", "2i", 0.1131, 0.218, 0.6204], ["C", "2i", 0.153, 0.2813, 0.4724], ["C", "2i", 0.1647, 0.0491, 0.6557], ["C", "2i", 0.2243, 0.8006, 0.763], ["C", "2i", 0.2441, 0.1805, 0.362], ["C", "2i", 0.2573, 0.949, 0.5436], ["C", "2i", 0.2994, 0.1621, 0.9579], ["C", "2i", 0.2994, 0.0123, 0.3956], ["C", "2i", 0.3785, 0.63, 0.4129], ["C", "2i", 0.3976, 0.6435, 0.5577], ["C", "2i", 0.481, 0.4864, 0.3551], ["O", "2i", 0.1197, 0.1815, 0.9985], ["O", "2i", 0.1618, 0.5339, 0.093], ["O", "2i", 0.2276, 0.8166, 0.1009], ["O", "2i", 0.3854, 0.2593, 0.9701]], "relaxed_in": "r²SCAN+rVV10", "starting_structure": "a measured one from the Crystallography Open Database"}, "values": {"band_gap_eV": 4.11, "gap_type": "direct", "valence_top_at": "Γ", "conduction_bottom_at": "Γ", "least_direct_gap_eV": 4.11}, "ground_state": {"method": "r²SCAN+rVV10", "program": "dft", "energy_above_hull_meV_per_atom": 154, "band_gap_eV": 3.23, "magnetic_order": "ferromagnetic", "kind_of_order_is_decided_in_this_method": false}, "notes_on_the_results": {"notes": ["Both edges belong to the minority spin.", "The remaining notes are on the crystal's structure and ground state.", "Its volume ends 5% smaller than in the measured structure from which it began. The calculation leaves out thermal and zero-point expansion.", "The magnetic order is undecided, since the lowest states are too close to rank with confidence. The spins lie 7.3 Å or more apart and hardly couple, so they would be paramagnetic at all but the lowest temperatures."]}, "run_times": {"this_property": ["HSE06 single point with band energies (59 atoms, 12 k-points, bands at 8 k-points, spin-polarised): 1.9 min on 16 vCPUs (AMD EPYC)."]}}